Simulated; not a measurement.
{"formula": "NiPd2Pt", "space_group": "P4/mmm", "property": "relaxed structure and formation energy", "method": {"name": "r²SCAN", "program": "dft", "known_error": "On magnetic metals in our tests, it missed measured formation enthalpies by 0.08 eV per atom and volumes by 2% on average. Its competing phases and elements may have used any of our builds. Put on one zero, their energies agreed within 0.13 meV per atom in nine of ten, but about one magnetic run in fifty ended in another state."}, "notes": ["A learned potential took the relaxation's first steps, and DFT finished it. No distortion of lower symmetry was looked for, except any that an order of spins or orbitals brings, so the crystal may be unstable against one.", "The values with spin–orbit coupling rest on a further run, with no atom moved and the spins started along c. All the others leave it out.", "The hull is built from a list of measured and predicted phases of these elements, in the same method. Most of those were relaxed by a learned potential and then loosely by DFT, which in a few left the potential's cell as it was.", "In our tests the cohesive energies of 22 transition metals missed by 0.4 eV per atom on average, and a compound carries its elements' errors in proportion.", "The states at the Fermi level are averaged over about 0.1 eV.", "The formation energy is relative to ferromagnetic fcc Ni, fcc Pd (ferromagnetic in r²SCAN, unlike the real metal; the moments lower that metal by about 10 meV per Pd atom) and fcc Pt.", "r²SCAN can give a metal moments that are too large, or that the real one lacks, and can choose the wrong order."], "values": {"formation_energy_eV_per_atom": -0.031, "energy_above_hull_meV_per_atom": 42, "cohesive_energy_eV_per_atom": 4.66, "band_gap_eV": 0.0, "states_at_fermi_level_per_eV_per_atom": 0.78, "unenhanced_sommerfeld_coefficient_mJ_per_K2_per_mol_of_atoms": 1.84, "density_g_per_cm3": 13.81, "volume_Å3_per_atom": 14.02, "magnetic_order": "ferromagnetic", "kind_of_order_is_decided_in_this_method": true, "net_moment_μB_per_formula_unit": 1.86, "formation_energy_with_spin_orbit_eV_per_atom": -0.027, "band_gap_with_spin_orbit_eV": 0.0, "states_at_fermi_level_with_spin_orbit_per_eV_per_atom": 0.88, "dimensions_of_bonding": 3, "is_polar": false, "nearest_neighbours_Å": {"Ni–Pd": 2.57, "Pt–Pt": 2.74}, "neighbours": {"Ni": "8 Pd at 2.57 Å and 4 Ni at 2.74 Å [cuboctahedron]", "Pd": "4 Ni at 2.57 Å, 4 Pd at 2.74 Å and 4 Pt at 2.81 Å [cuboctahedron]", "Pt": "4 Pt at 2.74 Å and 8 Pd at 2.81 Å [cuboctahedron]"}, "shortest_distances_of_other_pairs_Å": {"Ni–Pt": 3.72}, "lowest_mixture_of_other_formulas": [{"formula": "NiPd3", "space_group": "P4/mmm", "share_of_atoms": 0.5, "formation_energy_eV_per_atom": -0.023, "structure_is_by_analogy": true}, {"formula": "NiPdPt2", "space_group": "P4/mmm", "share_of_atoms": 0.5, "formation_energy_eV_per_atom": -0.12, "structure_is_from": "Alexandria"}], "energy_above_that_mixture_meV_per_atom": 40}, "structure": {"cell": {"a": 2.744, "c": 7.448}, "sites": [["Ni", "1a", 0, 0, 0], ["Pd", "2h", 0.5, 0.5, 0.2271], ["Pt", "1b", 0, 0, 0.5]], "relaxed_in": "r²SCAN", "before_relaxation": {"source": "a calculated one from the Alexandria database", "space_group": "P4/mmm", "cell": {"a": 2.764, "c": 7.568}, "sites": [["Ni", "1a", 0, 0, 0], ["Pd", "2h", 0.5, 0.5, 0.2301], ["Pt", "1b", 0, 0, 0.5]]}}, "notes_on_the_results": {"notes": ["The crystal lies 42 meV per atom above another structure of this formula, one built by analogy with a form of CoPd₂Pt, in space group P4mm. That structure has a formation energy of −0.073 eV per atom and 14.0 Å³ per atom, and is listed with 4 atoms in its primitive cell. On its own mesh of k-points, that structure's gap is zero in r²SCAN."]}, "run_times": {"relaxation_and_ground_state": ["The learned potential PET-OMat, first guess at the structure, which DFT may not use (4 atoms): 7 s on 4 vCPUs (Intel Xeon).", "r²SCAN single point, 13 runs: from 9 s (4 atoms, 144 k-points, spin-polarised) to 28 s (8 atoms, 400 k-points, spin-polarised, light settings) on 4 vCPUs (Intel Xeon), summing to 4.0 min.", "r²SCAN single point, 4 runs (spin-polarised): from 15 s (16 atoms, 192 k-points, light settings) to 33 s (16 atoms, 250 k-points, light settings) on 16 vCPUs, summing to 94 s.", "r²SCAN relaxation (4 atoms, 726 k-points, spin-polarised, 5 steps): 24 s on 4 vCPUs (Intel Xeon).", "r²SCAN relaxation, 2 runs (spin-polarised, 5 steps): 18 s (4 atoms, 3,888 k-points) and 29 s (8 atoms, 1,944 k-points) on 16 vCPUs (AMD EPYC).", "r²SCAN single point (8 atoms, 784 k-points, spin-polarised): 51 s on 16 vCPUs (AMD EPYC).", "r²SCAN relaxation (8 atoms, 784 k-points, spin-polarised, 7 steps): 6.7 min on 16 vCPUs (Intel Xeon).", "r²SCAN single point with band energies (4 atoms, 3,888 k-points, bands at 333 k-points, spin-polarised): 9 s on 16 vCPUs (AMD EPYC).", "r²SCAN single point with density of states (4 atoms, 3,200 k-points, spin-polarised): 27 s on 16 vCPUs (Intel Xeon).", "r²SCAN+SOC single point with density of states (4 atoms, 3,200 k-points): 54 s on 16 vCPUs (Intel Xeon).", "Together these used 3.3 vCPU-hours."]}}